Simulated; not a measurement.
{"material": "amorphous Ta₆₇Zn₂₇Si₆ oxide", "family": "optical oxide films and glasses", "design": {"base": "Ta", "second": "Si", "second_percent": 6, "third": "Zn", "third_percent": 27, "fourth": null, "fourth_percent": 0}, "nominal_atomic_percent": {"O": 67.37, "Si": 1.96, "Ta": 21.86, "Zn": 8.81}, "method": "One cell of this glass, which learned potentials quenched from the melt and DFT then relaxed. One cell's values scatter about the glass's. Springs kept the hot anions from pairing. So fast a quench leaves more disorder than a real glass has, and the composition may really crystallise or unmix. VASP then calculated the cells in r²SCAN+rVV10 at one k-point, without spin. A cell counts as relaxed if no force is over 0.15 eV/Å. A learned potential proposes how the ions follow a strain or a field, and directions in which it slides are pinned. That can leave one cell's modulus a fifth too high. The moduli are Voigt's averages, an upper bound. Neighbours are counted within 1.32 times the cation's usual distance to its three nearest anions, and their means are over the cations. The mean bond length averages each kind of bond's median. The formation energy is from the elements' crystals and molecules, whose runs had their own cutoff and k-meshes, with no correction. The electrons' responses are plain r²SCAN's. The spectrum is of independent electrons on a finer mesh, with the empty bands raised by HSE06's shift. Tauc's line is fitted where α is 30,000 to 200,000 per cm, and no gap is given where it ends well below the cells' lowest transitions. The index is at 633 nm, from ε∞ in a finite field, with that spectrum's dispersion.", "check_against_measurements": {"summary": "Against measurements on dense films and bulk glasses of oxides and oxynitrides, this method's mean error, and its root-mean-square error in a change, were: density 1% low and 5% (45 cases); Young's modulus 18% low and 21% (29 cases); index 1% high and 3% (34 cases); dielectric constant κ 3% low and 37% (76 cases); Tauc gap 13% low and 23% (31 cases, and 1 with no value). Over amorphous materials of all sorts, they were 1% high and 2% for 50 bond lengths, and 1% high and 13% for 53 coordination numbers. No formation energy or thermal conductivity was compared.", "properties": {"density": {"bar": "met", "least_change_taken_as_resolved": "12%"}, "Young's modulus": {"bar": "missed, with an error in a change of 21% (23% among films), against a bar of 11% and 64% for predicting no change", "least_change_taken_as_resolved": "26%"}, "refractive index": {"bar": "missed, with an error in a change of 4.1% among films, against a bar of 3.5% and 19% for predicting no change", "least_change_taken_as_resolved": "7%"}, "dielectric constant κ": {"bar": "missed, with an error in a change of 37% (45% among films), against a bar of 15% and 90% for predicting no change", "least_change_taken_as_resolved": "57%"}, "Tauc gap": {"bar": "missed, with an error in a change of 23%, against a bar of 9% and 39% for predicting no change", "least_change_taken_as_resolved": "26%"}, "mean bond length": {"bar": "missed, with an error in a change of 2.7% among films, against a bar of 2% and 22% for predicting no change", "least_change_taken_as_resolved": "4%"}, "mean coordination number": {"bar": "missed, with an error in a change of 13% (15% among films), against a bar of 10% and 69% for predicting no change", "least_change_taken_as_resolved": "17%"}}}, "atoms_in_the_cell": {"O": 68, "Si": 2, "Ta": 22, "Zn": 9}, "density_g_per_cm3": 7.285, "youngs_modulus_gpa": 109.241, "mean_coordination": 5.364, "mean_bond_length_angstrom": 1.967, "formation_energy_ev_per_atom": -2.791, "bulk_modulus_gpa": 88.413, "shear_modulus_gpa": 42.208, "failures": [], "structure_from_the_learned_potential": {"cubic_cell_side_angstrom": 10.955, "positions_angstrom": {"O": [[1.737, 1.868, 7.547], [10.417, 9.764, 0.348], [7.945, 3.565, 6.448], [9.092, 8.617, 6.439], [9.814, 1.685, 6.546], [10.326, 6.177, 7.273], [3.571, 1.546, 5.994], [5.266, 8.174, 1.446], [0.612, 10.171, 6.792], [5.323, 9.642, 9.709], [7.343, 3.423, 9.35], [1.872, 8.428, 2.644], [6.169, 2.034, 0.624], [6.347, 7.038, 10.077], [1.429, 5.858, 9.562], [2.829, 3.825, 0.395], [2.902, 6.203, 0.891], [1.345, 0.822, 4.647], [3.925, 3.94, 5.466], [7.075, 5.678, 1.335], [10.681, 4.451, 5.222], [5.583, 10.019, 3.273], [10.364, 0.847, 9.407], [9.001, 6.309, 10.0], [0.37, 3.873, 1.295], [6.288, 8.562, 7.45], [5.04, 6.228, 6.451], [3.351, 3.715, 9.054], [7.101, 7.778, 3.327], [5.21, 3.104, 7.542], [8.063, 9.188, 9.641], [1.009, 5.856, 2.926], [6.085, 5.177, 4.028], [8.54, 4.031, 3.084], [9.443, 1.56, 0.769], [10.683, 8.383, 8.934], [6.502, 0.949, 6.423], [5.295, 1.415, 3.572], [7.668, 9.749, 4.798], [4.555, 7.546, 3.885], [7.175, 5.698, 8.211], [3.722, 4.777, 3.046], [3.121, 9.704, 5.304], [9.362, 6.666, 3.041], [5.305, 4.586, 10.546], [4.351, 1.306, 9.684], [7.999, 1.483, 4.099], [2.518, 6.28, 5.0], [0.011, 7.478, 5.087], [2.699, 8.765, 10.317], [8.664, 4.104, 0.367], [1.586, 7.476, 7.117], [8.125, 6.432, 5.144], [0.914, 0.819, 1.953], [10.423, 3.616, 8.672], [4.008, 6.665, 8.952], [1.934, 4.51, 6.948], [7.44, 0.956, 8.758], [3.927, 1.975, 1.466], [8.158, 8.16, 0.921], [3.082, 10.406, 7.976], [2.045, 2.896, 3.237], [10.429, 2.337, 3.38], [1.845, 0.414, 10.37], [3.965, 10.428, 0.976], [10.869, 7.368, 0.801], [10.022, 9.048, 3.349], [6.748, 10.559, 0.918]], "Si": [[0.943, 1.66, 3.342], [5.64, 8.396, 3.031]], "Ta": [[4.489, 2.779, 10.815], [2.309, 0.066, 6.2], [4.386, 5.666, 4.746], [5.251, 0.543, 1.766], [0.789, 5.717, 5.926], [6.716, 0.408, 4.648], [3.487, 10.459, 9.789], [9.498, 8.132, 10.537], [9.659, 3.24, 1.701], [8.775, 8.186, 4.573], [0.156, 0.452, 0.226], [6.583, 8.834, 0.022], [7.285, 5.159, 10.352], [10.869, 8.446, 7.036], [6.947, 2.525, 7.635], [5.757, 6.947, 8.062], [7.655, 5.711, 3.116], [0.127, 7.597, 2.626], [3.131, 5.408, 10.096], [3.257, 3.156, 7.166], [10.826, 1.99, 8.002], [2.144, 4.632, 2.092]], "Zn": [[9.317, 2.824, 5.005], [10.539, 5.439, 9.118], [1.959, 7.743, 8.945], [2.656, 8.152, 4.4], [8.538, 5.432, 6.717], [7.784, 1.552, 10.558], [6.969, 10.161, 8.21], [3.167, 8.226, 1.185], [3.809, 2.516, 4.082]]}}, "structure_relaxed_by_dft": {"cubic_cell_side_angstrom": 10.92, "positions_angstrom": {"O": [[1.699, 1.87, 7.475], [10.44, 9.679, 0.412], [7.914, 3.576, 6.404], [9.058, 8.585, 6.43], [9.658, 1.628, 6.606], [10.297, 6.161, 7.248], [3.693, 1.436, 6.153], [5.242, 8.173, 1.421], [0.602, 10.177, 6.803], [5.282, 9.596, 9.669], [7.351, 3.497, 9.276], [1.86, 8.408, 2.627], [6.152, 2.046, 0.62], [6.314, 7.031, 10.035], [1.41, 5.858, 9.487], [2.805, 3.8, 0.371], [2.844, 6.166, 0.875], [1.377, 0.881, 4.686], [3.927, 3.865, 5.402], [7.029, 5.665, 1.316], [10.63, 4.388, 5.233], [5.582, 10.0, 3.255], [10.305, 0.793, 9.443], [8.97, 6.288, 9.951], [0.353, 3.856, 1.266], [6.266, 8.575, 7.355], [4.972, 6.212, 6.44], [3.338, 3.703, 9.008], [7.069, 7.753, 3.303], [5.242, 3.105, 7.54], [8.048, 9.168, 9.59], [0.971, 5.845, 2.941], [6.055, 5.146, 4.016], [8.479, 4.004, 3.07], [9.402, 1.492, 0.842], [10.654, 8.359, 8.904], [6.528, 0.892, 6.478], [5.272, 1.411, 3.604], [7.63, 9.72, 4.798], [4.524, 7.518, 3.859], [7.15, 5.75, 8.152], [3.709, 4.753, 2.999], [3.135, 9.671, 5.272], [9.326, 6.647, 3.017], [5.284, 4.584, 10.486], [4.329, 1.308, 9.657], [7.952, 1.492, 4.118], [2.499, 6.24, 4.961], [0.016, 7.47, 5.055], [2.646, 8.76, 10.326], [8.636, 4.09, 0.372], [1.601, 7.465, 7.053], [8.098, 6.403, 5.108], [0.941, 0.794, 2.002], [10.414, 3.549, 8.661], [3.976, 6.693, 8.927], [1.959, 4.486, 6.896], [7.445, 0.956, 8.796], [3.965, 2.054, 1.547], [8.136, 8.144, 0.91], [3.03, 10.308, 7.98], [1.997, 2.946, 3.207], [10.381, 2.327, 3.391], [1.848, 0.473, 10.355], [3.958, 10.451, 0.985], [10.828, 7.265, 0.784], [9.962, 9.041, 3.321], [6.767, 10.571, 0.877]], "Si": [[0.946, 1.679, 3.366], [5.61, 8.376, 3.011]], "Ta": [[4.477, 2.803, 10.773], [2.342, 0.072, 6.198], [4.359, 5.645, 4.731], [5.251, 0.567, 1.779], [0.789, 5.664, 5.917], [6.67, 0.409, 4.676], [3.469, 10.435, 9.779], [9.507, 8.104, 10.495], [9.603, 3.207, 1.706], [8.735, 8.168, 4.554], [0.172, 0.433, 0.281], [6.574, 8.801, 10.905], [7.275, 5.155, 10.308], [10.847, 8.435, 6.999], [6.989, 2.519, 7.645], [5.728, 6.981, 8.018], [7.62, 5.694, 3.099], [0.111, 7.592, 2.608], [3.099, 5.382, 10.021], [3.303, 3.099, 7.11], [10.77, 1.904, 8.003], [2.074, 4.638, 2.048]], "Zn": [[9.278, 2.804, 5.028], [10.498, 5.379, 9.083], [2.053, 7.757, 8.854], [2.607, 8.121, 4.407], [8.497, 5.432, 6.697], [7.74, 1.209, 10.659], [7.018, 10.161, 8.077], [3.154, 8.163, 1.186], [3.926, 2.761, 3.707]]}}, "run_times": ["melt and quench on the learned potential PET-MAD-S 1.6 (with VASP's single points, to correct its pressure), 6 runs (99 to 101 atoms): 7,165 to 11,946 s each on 4 vCPUs (AMD EPYC).", "r²SCAN+rVV10 relaxation in VASP, 6 runs (99 to 101 atoms): 848 to 3,484 s each on 16 vCPUs (AMD EPYC, Intel Xeon).", "r²SCAN response to a field in VASP, 4 runs (101 atoms): 1,487 to 3,888 s each on 16 vCPUs (AMD EPYC, Intel Xeon).", "r²SCAN+rVV10 force constants in VASP, 4 runs (101 atoms): 1,377 to 2,824 s each on 16 vCPUs (AMD EPYC, Intel Xeon).", "r²SCAN+rVV10 elastic constants in VASP, 6 runs (99 to 101 atoms): 2,060 to 3,303 s each on 16 vCPUs (AMD EPYC, Intel Xeon).", "HSE06 levels in VASP, 4 runs (101 atoms): 309 to 729 s each on 16 vCPUs (AMD EPYC, Intel Xeon).", "r²SCAN optical spectrum in VASP, 4 runs (101 atoms): 667 to 1,060 s each on 16 vCPUs (AMD EPYC, Intel Xeon)."]}